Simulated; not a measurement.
{"formula": "BaNd2ZnO5", "space_group": "I4/mcm", "property": "relaxed structure and ground state", "method": {"name": "HSEsol", "program": "our DFT code", "in_general": "The crystal is relaxed with density functional theory in our DFT code, a plane-wave PAW code, using HSEsol, a hybrid of PBEsol with a quarter of exact exchange at short range, with spin. DFT starts from a learned potential's guess (PET-MAD or PET-OMat) where that lies near the starting structure, and from the starting structure too where the guess goes far. A few collinear magnetic orders are tried wherever a moment survives, and the relaxation keeps the starting symmetry unless such an order lowers it. All this is at 0 K, for perfectly ordered crystals, without zero-point energy, spin–orbit coupling, a Hubbard U or long-range dispersion forces. Here r²SCAN relaxes each crystal first and searches its magnetic orders. HSEsol then relaxes it again on a coarser k-mesh, and its energy is corrected to the usual mesh by the change that r²SCAN shows between the two. In HSE06, where we tested it, that leaves an error of about 2 meV per atom in an insulator, and up to 20 in a metal. Where both functionals give a crystal no moments and a gap of over 0.15 eV, and r²SCAN shows that the coarser mesh displaces its structure, that is corrected in the same way.", "caveats": ["Holding 4f in the core can leave false steps in formation energy against La and Lu, which keep it in the valence. We haven't measured them in HSEsol. A frozen 4f shell overstates the lanthanides' contraction. In our r²SCAN tests against measured cells, insulators' volumes were typically 2% too large with Pr or Nd and 1 to 2% too small with Dy to Tm, against 0.5% too large with Y, La or Lu.", "HSEsol keeps HSE06's screening length, which HSE06's authors chose partly by its agreement with 13 solids' measured band gaps, and this crystal may have been among them.", "Our PAW files hold the 4f electrons of Nd in the core, as those of a trivalent ion, so its 4f moments and levels are left out unless a method treats that shell by name."]}, "notes": ["Nd is calculated as trivalent, with its 4f electrons held in the core, so their moment and levels are left out. Its PAW file is pslibrary's, regenerated by Quantum ESPRESSO 7.5's atomic code with an added f projector that was set by agreement with VASP.", "Holding 4f in the core can leave false steps in formation energy against La and Lu, which keep it in the valence. We haven't measured them in HSEsol. A frozen 4f shell overstates the lanthanides' contraction. In our r²SCAN tests against measured cells, insulators' volumes were typically 2% too large with Pr or Nd and 1 to 2% too small with Dy to Tm, against 0.5% too large with Y, La or Lu."], "structure": {"cell": {"a": 6.699, "c": 11.443}, "sites": [["Ba", "4a", 0, 0, 0.25], ["Nd", "8h", 0.1719, 0.6719, 0], ["Zn", "4b", 0, 0.5, 0.25], ["O", "4c", 0, 0, 0], ["O", "16l", 0.1444, 0.6444, 0.3689]], "relaxed_in": "HSEsol", "starting_structure": "a measured one from the Crystallography Open Database", "before_relaxation": {"space_group": "I4/mcm", "cell": {"a": 6.775, "c": 11.548}, "sites": [["Ba", "4a", 0, 0, 0.25], ["Nd", "8h", 0.174, 0.674, 0], ["Zn", "4b", 0, 0.5, 0.25], ["O", "4c", 0, 0, 0], ["O", "16l", 0.146, 0.646, 0.369]]}}, "values": {"volume_Å3_per_atom": 14.26, "density_g_per_cm3": 7.39, "formation_energy_eV_per_atom": -2.951, "band_gap_eV": 4.43, "least_direct_gap_eV": 4.68, "magnetic_order_without_4f_moments": "none"}, "measured": ["Measured at an unlisted temperature: a = 6.775 Å and c = 11.548 Å (Müller-Buschbaum and Sonne, Journal of the Less Common Metals, 1990; COD 2002509). The relaxed volume is 3.1% smaller. In the measured cell, the relaxed fractional coordinates put every atom within 0.02 Å of its measured place."], "notes_on_the_results": {"notes": ["Relaxed BaNd₂ZnO₅: space group I4/mcm, 18 atoms in the primitive cell, 14.26 Å³ per atom, 7.39 g/cm³", "Neighbours: Ba has 10 O (2 at 2.86 and 8 at 2.91 Å). Nd has 8 O (2 at 2.30, 2 at 2.48 and 4 at 2.60 Å). Zn has 4 O at 1.93 Å [ZnO₄ tetrahedron, angles 90 to 120°]. O1 has 4 Nd at 2.48 Å and 2 Ba at 2.86 Å. O2 has 1 Zn at 1.93 Å, 3 Nd (1 at 2.30 and 2 at 2.60 Å) and 2 Ba at 2.91 Å. The shortest Nd–Nd distance is 3.26 Å, Nd–Zn 3.29 Å, Ba–Zn 3.35 Å and Ba–Nd 3.79 Å.", "Formation energy: −2.951 eV per atom, from bcc Ba (space group Im-3m), double hcp Nd (space group P6_3/mmc), hcp Zn (space group P6_3/mmc) and O₂ molecules.", "Magnetism: no moments. Nd's 4f moment is left out, since its 4f electrons are held in the core.", "r²SCAN had relaxed the crystal to 14.72 Å³ per atom.", "Band gap (HSEsol): 4.43 eV, indirect, from Γ to the zone-boundary point k = (0, 0, 1). The least direct gap is 4.68 eV, at the zone-boundary point k = (0, 0, 1). On this structure r²SCAN's gap is 3.48 eV, and its least direct gap is 3.75 eV. Here k is in the reciprocal axes of the conventional cell."]}, "run_times": {"this_calculation": ["The learned potential PET-OMat, first guess at the structure, which DFT may not use (18 atoms): 9 s on 4 vCPUs (AMD EPYC).", "Our DFT code, r²SCAN single point, 4 runs (18 atoms): from 4 s (16 k-points) to 11 s (32 k-points, spin-polarised) on 4 vCPUs (AMD EPYC), summing to 33 s.", "Our DFT code, r²SCAN relaxation (18 atoms, 32 k-points, 5 steps): 8 s on 4 vCPUs (AMD EPYC).", "Our DFT code, HSEsol relaxation (18 atoms, 16 k-points, 6 steps): 2.7 min on 16 vCPUs (AMD EPYC).", "Our DFT code, r²SCAN single point with band energies, 2 runs (18 atoms, 32 k-points): 6 s (bands at 7 k-points) and 9 s (bands at 42 k-points) on 4 vCPUs (AMD EPYC).", "Our DFT code, HSEsol single point with band energies (18 atoms, 3×3×3 k-mesh, bands at 2 k-points): 35 s on 16 vCPUs (AMD EPYC).", "Together these used 57 vCPU-minutes."]}}